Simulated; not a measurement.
{"formula": "Rb3CuTe2", "space_group": "R-3c", "property": "refractive index and optical absorption", "method": {"name": "r²SCAN+rVV10 by independent particles, moved to HSE06's gap, without excitons, local fields, phonons or spin–orbit coupling", "program": "dft", "known_error": "In our tests on 54 crystals with direct gaps over 1.2 eV, it missed the refractive index measured below the gap by 3% on average, while Abbe numbers were about a quarter too high, and absorption near the edge was often only half the measured."}, "notes": ["If p, d or f levels of Te form a band edge, spin–orbit coupling mixes them, which can brighten a weak or forbidden transition, though not one that parity forbids, and can shrink the spread between polarisations.", "The onsets share the error of HSE06's gap. In our tests on 80 compounds of Cu or Ag, HSE06 missed the measured gap by 0.35 eV on average, and was usually too narrow.", "The remaining notes are on the crystal's structure and ground state.", "r²SCAN+rVV10 puts Cu's and Ag's filled d levels too high, so such a compound's gap is typically 0.6 to 1.1 eV too narrow, and can close.", "With spin–orbit coupling a gap in r²SCAN+rVV10 is usually too narrow, so it needn't be nearer the real one than the gap without."], "caution": "Some of these results are doubtful; see the notes after them.", "values": {"refractive_index_at_long_wavelengths": 1.95, "electronic_permittivity": 3.81, "refractive_index_at_589_nm": 2.07, "refractive_index_at_589_nm_by_polarisation": {"across c": 1.97, "along c": 2.25}, "birefringence_at_long_wavelengths": 0.219, "birefringence_at_589_nm": 0.279, "abbe_number": 10, "onset_of_direct_absorption_at_1_per_μm_eV": 3.57, "onset_above_band_gap_eV": 0.77, "onset_of_direct_absorption_at_10_per_μm_eV": 3.79, "direct_absorption_at_589_nm_per_μm": 0, "efficiency_of_an_ideal_solar_cell_0.5_μm_thick_by_direct_absorption_percent": 1.4}, "structure": {"cell": {"a": 9.825, "c": 19.103}, "sites": [["Rb", "18e", 0.288, 0, 0.25], ["Cu", "6b", 0, 0, 0], ["Te", "12c", 0, 0, 0.1267]], "relaxed_in": "r²SCAN+rVV10", "starting_structure": "a calculated one from the Alexandria database"}, "ground_state": {"method": "r²SCAN+rVV10", "program": "dft", "energy_above_hull_meV_per_atom": 57, "magnetic_order": "none"}, "notes_on_the_results": {"notes": ["Every transition is moved up by 0.63 eV, which makes the least direct gap 2.86 eV, as in HSE06. The band gap in HSE06 is 2.80 eV, and without phonons nothing is absorbed between the two.", "The transition across r²SCAN+rVV10's least direct gap, at Γ, is forbidden or nearly so: its Kane energy 2|p|²/m is under 0.01 eV. The first transition at that point whose mean Kane energy is 1 eV or more lies 0.75 eV higher.", "Direct absorption that is under 1 per μm, but can still matter in a thick piece, begins at the least direct gap of 2.86 eV.", "Some polarisation reaches 1 per μm at 3.49 eV, and at 3.66 eV all of them do, a spread of 0.17 eV. By axis, it is first reached at 3.49 eV across c and 3.66 eV along c.", "Up to 10 eV, the mean ε₂, smoothed by 0.1 eV, has peaks of 5.9 at 4.1 eV, 6.2 at 5.2 eV and 3.1 at 6.8 eV.", "Sunlight (AM1.5G) offers 3.1 mA/cm² above the band gap of 2.80 eV, of which a film 500 nm thick on a mirror, with no reflection at its front, absorbs 0.6 by direct transitions. With only the radiative loss of a perfect absorber with that gap, a film's efficiency would be 1.4%.", "Spin–orbit coupling, which is left out, narrows the least direct gap by 0.20 eV, and may move the onsets by as much. The Abbe number would be lower, with the edge so near to blue light."]}, "run_times": {"this_property": ["HSE06 single point with band energies (12 atoms, 3×3×3 k-mesh, bands at 4 k-points): 29 s on 16 vCPUs (AMD EPYC).", "r²SCAN+rVV10 single point with independent-particle optics (12 atoms, 50 k-points, 166 bands, k·p interpolation between the k-points): 2.4 min on 4 vCPUs (Intel Xeon).", "r²SCAN+rVV10 single point with independent-particle optics (12 atoms, 50 k-points, 1 k-point for the optics, 28 empty bands): 71 s on 4 vCPUs (Intel Xeon).", "Together these used 22 vCPU-minutes."]}}